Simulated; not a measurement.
{"formula": "CuRhS2", "space_group": "P2_1/m", "property": "refractive index and optical absorption", "method": {"name": "r²SCAN by independent particles, moved to HSE06's gap, without excitons, local fields, phonons or spin–orbit coupling", "program": "dft", "known_error": "In our tests on 54 crystals with direct gaps over 1.2 eV, it missed the refractive index measured below the gap by 3% on average, while Abbe numbers were about a quarter too high, and absorption near the edge was often only half the measured."}, "notes": ["The onsets share the error of HSE06's gap. In our tests on 13 compounds of Ru, Rh or Os without moments, to which it gave under 2.3 eV, HSE06's gap was always wider than the measured one, by 0.35 eV on average.", "Coordinates of k are in the reciprocal axes of the conventional cell.", "The remaining notes are on the crystal's structure and ground state.", "r²SCAN puts Cu's and Ag's filled d levels too high, so such a compound's gap is typically 0.6 to 1.1 eV too narrow, and can close."], "caution": "Some of these results are doubtful; see the notes after them.", "values": {"refractive_index_at_long_wavelengths": 3.32, "electronic_permittivity": 11.0, "refractive_index_at_589_nm": 4.54, "refractive_index_at_589_nm_by_polarisation": {"along b": 4.23, "at 28° from a": 4.58, "at 46° from c": 4.81}, "birefringence_at_long_wavelengths": 0.094, "birefringence_at_589_nm": 0.584, "abbe_number": null, "onset_of_direct_absorption_at_1_per_μm_eV": 2.02, "onset_above_band_gap_eV": 0.4, "onset_of_direct_absorption_at_10_per_μm_eV": 2.11, "direct_absorption_at_589_nm_per_μm": 9.4, "efficiency_of_an_ideal_solar_cell_0.5_μm_thick_by_direct_absorption_percent": 16.9}, "structure": {"cell": {"a": 6.137, "b": 3.543, "c": 6.939, "beta": 107.12}, "sites": [["Cu", "2e", 0.1854, 0.25, 0.003], ["Rh", "2e", 0.7501, 0.25, 0.4913], ["S", "2e", 0.1352, 0.25, 0.684], ["S", "2e", 0.3475, 0.25, 0.3221]], "relaxed_in": "r²SCAN", "starting_structure": "a calculated one from the Alexandria database"}, "ground_state": {"method": "r²SCAN", "program": "dft", "energy_above_hull_meV_per_atom": 44, "magnetic_order": "none"}, "notes_on_the_results": {"notes": ["Every transition is moved up by 0.91 eV, which makes the least direct gap 2.02 eV, as in HSE06. The band gap in HSE06 is 1.61 eV, and without phonons nothing is absorbed between the two.", "The transition across r²SCAN's least direct gap, at a point near k = (0.48, 0, −0.15), is allowed: its Kane energy 2|p|²/m is 1.21 eV, as a mean over polarisations.", "The polarisations' onsets lie close together: their spread, from where one reaches 1 per μm to where all do, is 0.03 eV.", "Up to 9 eV, the mean ε₂, smoothed by 0.1 eV, has a peak of 15 at 3.5 eV.", "Light of 589 nm lies above the direct gap, so the index there is the real part of a complex one, which we haven't tested and which can change fast with the wavelength. The mean index rises by 0.2481 from 656 to 486 nm, for an Abbe number of 14.3, which doesn't count, since the crystal absorbs at or near those wavelengths.", "Sunlight (AM1.5G) offers 25.1 mA/cm² above the band gap of 1.61 eV, of which a film 500 nm thick on a mirror, with no reflection at its front, absorbs 14.1 by direct transitions. With only the radiative loss of a perfect absorber with that gap, a film's efficiency would be 16.9%. With so indirect a gap a real film also absorbs with a phonon's help, as silicon does, and could be far more efficient."]}, "run_times": {"this_property": ["HSE06 single point with band energies (8 atoms, 120 k-points, bands at 11 k-points): 26 s on 16 vCPUs (AMD EPYC).", "r²SCAN single point with independent-particle optics (8 atoms, 210 k-points, 105-point k-mesh for the optics, 88 bands, k·p interpolation between the k-points): 44 s on 4 vCPUs (AMD EPYC).", "r²SCAN single point with independent-particle optics (8 atoms, 210 k-points, 1 k-point for the optics, 22 empty bands): 24 s on 4 vCPUs (AMD EPYC).", "Together these used 11 vCPU-minutes."]}}